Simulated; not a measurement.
{"material": "amorphous SiO₂/largely crystalline HfO₂ with an oxide layer of 75% Tb and 25% Y", "family": "dipole layers between amorphous silica and largely crystalline hafnia", "design": {"dopant": "Tb", "codopant": "Y", "share": 25}, "added_cations_1e14_per_cm2": {"Tb": 5.44, "Y": 1.81}, "method": "Learned potentials made this structure. NEP89 quenched the two films, and PET-MAD relaxed them, and then, with every mass set to 25 u, melted the middle of the stack at 5000 K, held it at 3200 K for 4.5 ps, cooled it to 1400 K in 9 ps and then to 100 K, and relaxed it. r²SCAN in our DFT code at 500 eV (PAW, Γ point, dipole correction) then relaxed it for up to 12 steps, towards 0.12 eV/Å. Atoms tagged 0 stayed where the potentials put them, and those tagged 2 moved as one body. The undoped stacks' and crystalline oxides' values were calculated beforehand in our DFT code, with the same PAW files. A threshold shift is the vacuum step of a blank, which is the same stack with a layer of HfO₂, less this stack's. The learned potential is poor for open 4f shells, so it melted Y in place of Tb, and only the DFT relaxation tells the two apart. There Tb is trivalent, with its 4f electrons held in the core, so their levels are left out of the gap.", "check_against_measurements": "This method missed its check: for six elements, differences between mean shifts were 0.32 V off, where 0.25 was allowed and predicting no change gives 0.44. That supports a large change's direction, and not its size. The other quantities are unchecked. No measured shift was compared for Tb. Measured with Y alone, in other stacks: −0.14 V for 0.1 nm of its oxide, and −0.22 V for 0.7 nm (Zheng et al., IEEE Transactions on Electron Devices, 2022).", "limits": "There is no silicon channel, gate metal or fixed charge, and the layer was put at the interface by hand. The potentials have no explicit long-range electrostatics. PET-MAD's energies favour large dipoles more than r²SCAN's do, so it probably exaggerates differences between layers. The slab's free faces can set its gap. The melt's height is fixed by an assumed volume for each oxide, which the added thickness mostly repeats.", "note": "This is one small glass. Its step scatters from glass to glass by 0.6 to 1.2 V, depending on the layer, so only the mean of many is a prediction. A state's shares are as our DFT code divides it among the atoms, and another division would give other shares.", "caution": "Some of these results are doubtful; see the notes after them.", "zero_of_the_shifts": "The blank only adds HfO₂ to HfO₂, which should shift nothing, yet its vacuum step lies 0.26 ± 0.05 V from that of the stack with no layer, for an unknown cause. So the zero of these shifts is unsure by about that much, and those from the blank were mostly more negative than the measured ones.", "threshold_shift_of_all_cells_V": {"mean": -0.45, "standard_error": 0.07, "cells": 126, "mean_from_the_stack_with_no_layer": -0.193}, "r2SCAN": {"vacuum_step_hafnia_less_silica_eV": -0.622, "slab_gap_eV": 4.203, "highest_filled_state_shares": {"O": 0.94, "Si": 0.0, "Hf": 0.04, "Tb": 0.01, "Y": 0.01}, "lowest_empty_state_shares": {"O": 0.6, "Si": 0.05, "Hf": 0.15, "Tb": 0.16, "Y": 0.04}, "threshold_shift_V": -0.948, "largest_force_left_eV_per_angstrom": 0.117, "dopants": {"Tb": {"effective_coordination_number": 5.33, "oxygen_bond_angstrom": 2.283, "share_of_its_oxygens_on_Si": 0.24, "share_of_its_oxygens_on_Hf": 0.72}, "Y": {"effective_coordination_number": 6.0, "oxygen_bond_angstrom": 2.29, "share_of_its_oxygens_on_Si": 0.36, "share_of_its_oxygens_on_Hf": 0.64}}, "Si_O_Si_bridges": 45, "oxygens_on_one_Si": 6, "O_O_bonds": 0}, "structure_from_the_learned_potentials": {"cell_angstrom": [10.5, 10.5, 29.0], "elements": "O Si Si O O Si Si O O Si O O O O O O Si Si O O O O O Si O O O O O Si O O Si Si Si O O O O O Si O Si O O Si O Si O O O O O O Si Si Si O Si O Si O O O O O Si Si Si O O O O O O O Hf O O Hf Hf O Hf O Hf O O Hf O O O Hf O O Hf O Hf O O Hf O O O O Hf O O O Hf Hf O O O Hf O Hf O Hf O O O Hf O Hf O Hf O O O Hf O O Hf O O Hf O Hf O O O Hf O O Tb Tb O Tb Tb O O Tb O Y O O O O O O O O Tb Y", "tags": "01110110100100100000110011110000010110001101001101000110001101001101100012212112121121211212222111121122221221122221211121122112121112212211212211111111111111111111", "positions_angstrom": [[3.617, 1.126, 7.219], [0.141, 0.245, 11.334], [7.974, 0.978, 11.6], [8.007, 2.583, 11.928], [2.63, 7.328, 5.392], [5.953, 6.056, 12.217], [2.858, 1.337, 11.296], [6.095, 4.151, 5.629], [4.661, 5.88, 13.11], [1.507, 3.139, 6.015], [9.418, 0.23, 5.846], [2.025, 8.395, 9.765], [2.141, 4.634, 5.776], [0.182, 6.115, 5.838], [6.349, 3.121, 10.0], [10.441, 2.784, 5.683], [6.279, 2.517, 5.82], [1.749, 6.162, 6.168], [7.219, 9.412, 6.698], [8.988, 1.961, 7.769], [1.406, 0.991, 11.959], [9.559, 9.851, 15.551], [2.459, 2.173, 5.118], [8.832, 9.543, 6.799], [6.754, 4.604, 12.183], [4.614, 8.201, 11.043], [8.709, 6.919, 11.134], [2.208, 8.009, 12.242], [9.32, 8.074, 6.403], [2.61, 7.685, 8.488], [4.846, 8.746, 6.159], [6.202, 2.205, 7.418], [6.778, 5.261, 6.62], [8.663, 6.694, 12.794], [9.443, 6.507, 6.774], [10.429, 1.05, 9.933], [6.873, 0.142, 12.374], [1.699, 2.822, 7.61], [9.465, 6.393, 8.406], [7.808, 2.2, 5.368], [1.136, 7.895, 11.005], [5.922, 6.222, 10.551], [3.26, 8.761, 5.936], [0.524, 6.437, 10.58], [5.09, 1.649, 5.103], [9.194, 1.832, 6.144], [2.798, 1.665, 9.715], [3.615, 8.852, 12.118], [9.324, 9.931, 8.297], [8.753, 4.552, 10.215], [3.969, 6.852, 8.802], [2.619, 8.9, 7.413], [6.53, 4.688, 8.12], [0.123, 9.138, 11.188], [7.477, 3.823, 10.955], [3.077, 2.262, 8.246], [6.088, 8.315, 7.065], [6.265, 6.781, 6.575], [9.482, 6.046, 10.02], [3.595, 10.376, 11.484], [3.602, 1.123, 5.588], [3.704, 2.308, 12.207], [8.343, 5.433, 6.275], [1.749, 6.509, 7.776], [7.898, 0.826, 9.992], [9.356, 0.476, 12.305], [5.746, 3.326, 8.497], [9.156, 0.878, 8.959], [5.166, 7.407, 9.759], [5.972, 8.356, 8.698], [3.092, 10.142, 5.085], [4.138, 3.494, 8.346], [1.595, 4.69, 18.076], [0.259, 7.993, 21.891], [0.307, 9.744, 23.846], [9.508, 6.254, 19.637], [1.673, 9.742, 22.371], [4.251, 9.148, 13.556], [6.095, 0.023, 15.049], [6.922, 2.735, 22.389], [0.044, 7.932, 19.794], [5.511, 0.99, 21.901], [7.787, 2.879, 18.31], [4.148, 5.858, 19.08], [9.514, 4.486, 23.481], [4.036, 0.156, 16.643], [8.366, 9.74, 23.911], [0.296, 4.738, 19.778], [1.146, 0.86, 17.836], [8.033, 4.485, 22.103], [6.736, 4.637, 18.096], [6.922, 6.236, 22.389], [3.109, 9.74, 23.905], [8.368, 6.24, 23.911], [1.673, 2.741, 22.368], [6.16, 9.738, 20.19], [5.484, 7.886, 19.659], [9.034, 5.248, 13.351], [9.263, 6.341, 16.437], [6.925, 9.737, 22.385], [1.523, 9.71, 20.106], [4.299, 2.984, 19.788], [5.552, 2.736, 23.862], [5.506, 4.485, 21.903], [1.672, 6.242, 22.371], [2.788, 7.992, 22.087], [1.043, 7.982, 18.011], [8.036, 7.987, 22.098], [9.512, 7.988, 23.481], [5.515, 4.615, 19.748], [4.257, 6.442, 16.317], [5.508, 7.981, 21.902], [8.367, 2.735, 23.915], [9.514, 0.989, 23.48], [5.553, 6.234, 23.862], [2.55, 9.78, 17.936], [0.256, 4.491, 21.89], [5.326, 1.105, 19.838], [9.583, 3.988, 18.2], [6.834, 7.892, 15.501], [0.309, 2.741, 23.847], [0.046, 4.796, 16.553], [6.878, 2.788, 20.214], [4.255, 4.489, 23.483], [5.551, 9.738, 23.852], [2.791, 6.578, 17.657], [1.509, 6.294, 20.269], [2.79, 0.99, 22.085], [9.457, 9.579, 19.825], [4.255, 7.988, 23.483], [3.789, 8.292, 18.526], [6.531, 6.267, 20.373], [0.104, 0.695, 19.776], [2.786, 4.494, 22.087], [0.308, 6.24, 23.848], [5.499, 1.588, 16.256], [0.261, 0.995, 21.889], [4.256, 0.988, 23.482], [6.683, 5.043, 15.347], [1.134, 2.714, 20.124], [8.039, 0.988, 22.095], [7.248, 6.4, 16.747], [3.11, 2.741, 23.898], [3.11, 6.243, 23.902], [4.591, 4.672, 14.984], [2.742, 2.634, 18.378], [10.114, 3.24, 15.419], [7.899, 3.63, 14.307], [7.841, 9.296, 14.252], [5.687, 2.632, 14.409], [2.444, 8.673, 16.14], [0.379, 7.97, 15.633], [7.728, 2.322, 16.293], [4.697, 8.696, 15.689], [1.486, 6.039, 15.926], [9.466, 7.834, 13.629], [9.154, 1.414, 18.562], [4.074, 3.052, 16.588], [6.577, 7.677, 18.103], [3.582, 0.623, 19.119], [7.035, 7.108, 12.9], [6.251, 1.436, 18.11], [9.806, 1.258, 16.473], [5.037, 0.867, 13.206]]}, "structure_after_r2SCAN": {"cell_angstrom": [10.5, 10.5, 29.0], "elements": "O Si Si O O Si Si O O Si O O O O O O Si Si O O O O O Si O O O O O Si O O Si Si Si O O O O O Si O Si O O Si O Si O O O O O O Si Si Si O Si O Si O O O O O Si Si Si O O O O O O O Hf O O Hf Hf O Hf O Hf O O Hf O O O Hf O O Hf O Hf O O Hf O O O O Hf O O O Hf Hf O O O Hf O Hf O Hf O O O Hf O Hf O Hf O O O Hf O O Hf O O Hf O Hf O O O Hf O O Tb Tb O Tb Tb O O Tb O Y O O O O O O O O Tb Y", "tags": "01110110100100100000110011110000010110001101001101000110001101001101100012212112121121211212222111121122221221122221211121122112121112212211212211111111111111111111", "positions_angstrom": [[3.617, 1.126, 7.219], [0.051, 0.272, 11.351], [7.872, 1.082, 11.56], [7.994, 2.68, 11.899], [2.63, 7.328, 5.392], [5.87, 6.145, 12.158], [2.728, 1.384, 11.275], [6.095, 4.151, 5.629], [4.517, 6.017, 12.946], [1.507, 3.139, 6.015], [9.418, 0.23, 5.846], [1.984, 8.38, 9.749], [2.141, 4.634, 5.776], [0.182, 6.115, 5.838], [6.325, 3.157, 10.009], [10.441, 2.784, 5.683], [6.279, 2.517, 5.82], [1.749, 6.162, 6.168], [7.219, 9.412, 6.698], [8.988, 1.961, 7.769], [1.289, 1.056, 11.983], [9.211, 10.196, 15.46], [2.459, 2.173, 5.118], [8.832, 9.543, 6.799], [6.667, 4.683, 12.169], [4.6, 8.301, 11.009], [8.642, 7.089, 11.055], [2.219, 8.044, 12.24], [9.32, 8.074, 6.403], [2.61, 7.685, 8.488], [4.846, 8.746, 6.159], [6.202, 2.205, 7.418], [6.778, 5.261, 6.62], [8.552, 6.913, 12.725], [9.443, 6.507, 6.774], [10.367, 1.069, 9.942], [6.697, 0.354, 12.335], [1.699, 2.822, 7.61], [9.465, 6.393, 8.406], [7.808, 2.2, 5.368], [1.13, 7.924, 11.028], [5.898, 6.26, 10.502], [3.26, 8.761, 5.936], [0.469, 6.475, 10.642], [5.09, 1.649, 5.103], [9.194, 1.832, 6.144], [2.727, 1.646, 9.683], [3.613, 8.919, 12.13], [9.324, 9.931, 8.297], [8.701, 4.656, 10.244], [3.969, 6.852, 8.802], [2.619, 8.9, 7.413], [6.53, 4.688, 8.12], [0.126, 9.174, 11.208], [7.431, 3.912, 10.954], [3.077, 2.262, 8.246], [6.088, 8.315, 7.065], [6.265, 6.781, 6.575], [9.443, 6.132, 10.035], [3.478, 10.437, 11.497], [3.602, 1.123, 5.588], [3.54, 2.419, 12.137], [8.343, 5.433, 6.275], [1.749, 6.509, 7.776], [7.829, 0.867, 9.955], [9.216, 0.478, 12.256], [5.746, 3.326, 8.497], [9.113, 0.877, 8.959], [5.14, 7.455, 9.756], [5.972, 8.356, 8.698], [3.092, 10.142, 5.085], [4.138, 3.494, 8.346], [1.227, 5.127, 17.978], [-0.135, 8.468, 21.782], [-0.086, 10.219, 23.737], [9.151, 6.735, 19.505], [1.28, 10.218, 22.262], [4.262, 9.261, 13.548], [5.892, 0.334, 15.077], [6.528, 3.211, 22.28], [-0.298, 8.396, 19.678], [5.117, 1.466, 21.792], [7.438, 3.311, 18.236], [3.76, 6.26, 18.959], [9.12, 4.962, 23.372], [3.708, 0.554, 16.508], [7.972, 10.215, 23.802], [-0.074, 5.204, 19.671], [0.793, 1.282, 17.744], [7.64, 4.961, 21.994], [6.366, 5.069, 18.005], [6.528, 6.712, 22.28], [2.715, 10.216, 23.796], [7.974, 6.715, 23.802], [1.279, 3.217, 22.259], [5.792, 10.191, 20.07], [5.126, 8.352, 19.531], [8.94, 5.488, 13.317], [8.943, 6.753, 16.355], [6.532, 10.213, 22.276], [1.166, 10.156, 20.02], [3.929, 3.421, 19.688], [5.158, 3.211, 23.753], [5.113, 4.96, 21.794], [1.278, 6.718, 22.262], [2.394, 8.468, 21.978], [0.713, 8.437, 17.888], [7.643, 8.463, 21.989], [9.118, 8.464, 23.372], [5.139, 5.068, 19.652], [3.918, 6.788, 16.224], [5.114, 8.456, 21.793], [7.973, 3.211, 23.806], [9.12, 1.464, 23.371], [5.159, 6.709, 23.753], [2.207, 10.203, 17.791], [-0.137, 4.966, 21.78], [4.941, 1.557, 19.739], [9.209, 4.448, 18.1], [6.521, 8.121, 15.357], [-0.084, 3.217, 23.738], [-0.288, 5.195, 16.448], [6.506, 3.265, 20.114], [3.862, 4.965, 23.374], [5.158, 10.213, 23.743], [2.433, 6.984, 17.54], [1.141, 6.753, 20.151], [2.397, 1.465, 21.976], [9.114, 10.035, 19.672], [3.862, 8.464, 23.374], [3.439, 8.714, 18.382], [6.151, 6.743, 20.24], [-0.231, 1.148, 19.685], [2.393, 4.97, 21.978], [-0.086, 6.715, 23.738], [5.196, 1.942, 16.188], [-0.132, 1.471, 21.78], [3.863, 1.464, 23.373], [6.447, 5.36, 15.291], [0.768, 3.18, 20.024], [7.645, 1.463, 21.986], [6.95, 6.743, 16.696], [2.716, 3.216, 23.789], [2.716, 6.718, 23.793], [4.328, 5.004, 14.919], [2.378, 3.068, 18.26], [9.82, 3.589, 15.375], [7.665, 3.912, 14.265], [7.558, 9.522, 14.16], [5.42, 2.922, 14.34], [2.157, 9.067, 16.011], [0.09, 8.379, 15.53], [7.414, 2.707, 16.246], [4.494, 9.011, 15.79], [1.159, 6.42, 15.827], [9.276, 8.107, 13.548], [8.811, 1.887, 18.515], [3.776, 3.423, 16.499], [6.099, 8.148, 17.881], [3.226, 1.047, 18.983], [6.914, 7.239, 12.802], [5.918, 1.856, 18.046], [9.451, 1.612, 16.408], [4.866, 1.072, 13.205]]}, "notes_on_the_results": {"known_limit": "Where our DFT code holds a lanthanide's 4f shell in the core, it uses pslibrary's PAW files with an added f projector. That projector was set by agreement with VASP, so a repeat in VASP isn't wholly independent. "}, "run_times": ["melt and quench of 2 cells with the learned potential PET-MAD, 64 runs (164 atoms): 2,499 to 4,549 s each on 4 vCPUs (AMD EPYC, Intel Xeon).", "r²SCAN relaxation in our DFT code, 127 runs (164 atoms): 147 to 1,082 s each on 16 vCPUs (AMD EPYC, Intel Xeon).", "HSE06 single point in our DFT code, 4 runs (164 atoms): 562 to 1,181 s each on 16 vCPUs (AMD EPYC, Intel Xeon)."]}